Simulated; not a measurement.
{"formula": "LuCo3", "space_group": "R-3m", "property": "relaxed structure and ground state", "method": {"name": "vdW-DF3-opt2", "program": "VASP 6.6.1", "in_general": "The crystal is relaxed with density functional theory in VASP, a plane-wave PAW code, using vdW-DF3-opt2, a nonlocal van der Waals functional, with spin. DFT starts from a learned potential's guess (PET-MAD or PET-OMat) where that lies near the starting structure, and from the starting structure too where the guess goes far. A few collinear magnetic orders are tried wherever a moment survives, and the relaxation keeps the starting symmetry unless such an order lowers it. All this is at 0 K, for perfectly ordered crystals, without zero-point energy, spin–orbit coupling or a Hubbard U. VASP gives the energies, forces and stresses, and our own optimiser moves the atoms and the cell, with the stress corrected for the finite cutoff.", "caveats": ["This functional's exchange is a GGA's, which makes a magnetic insulator's gap far too narrow, or closes it. In our test rev-vdW-DF2 gave NiCl₂ 1.0 eV, where HSE06 gave 4.2."]}, "notes": ["This functional's exchange is a GGA's, which makes a magnetic insulator's gap far too narrow, or closes it. In our test rev-vdW-DF2 gave NiCl₂ 1.0 eV, where HSE06 gave 4.2."], "structure": {"cell": {"a": 4.874, "c": 23.888}, "sites": [["Lu", "3a", 0, 0, 0], ["Lu", "6c", 0, 0, 0.1399], ["Co", "3b", 0, 0, 0.5], ["Co", "6c", 0, 0, 0.3351], ["Co", "18h", 0.1646, 0.8354, 0.2512]], "relaxed_in": "vdW-DF3-opt2", "starting_structure": "a calculated one from the Materials Project", "before_relaxation": {"space_group": "R-3m", "cell": {"a": 4.92, "c": 24.166}, "sites": [["Lu", "3a", 0, 0, 0], ["Lu", "6c", 0, 0, 0.1397], ["Co", "3b", 0, 0, 0.5], ["Co", "6c", 0, 0, 0.3346], ["Co", "18h", 0.1652, 0.8348, 0.2514]]}}, "values": {"volume_Å3_per_atom": 13.65, "density_g_per_cm3": 10.7, "formation_energy_eV_per_atom": -0.232, "band_gap_eV": 0.0, "magnetic_order": "ferromagnetic", "net_spin_moment_μB_per_formula_unit": 3.57, "largest_atomic_spin_moment_μB": 1.47}, "notes_on_the_results": {"notes": ["Relaxed LuCo₃: space group R-3m, 12 atoms in the primitive cell, 13.65 Å³ per atom, 10.70 g/cm³", "Neighbours: Lu1 has 18 Co (6 at 2.81 and 12 at 3.13 Å) and 2 Lu at 3.34 Å. Lu2 has 12 Co (6 at 2.80, 3 at 2.89 and 3 at 3.00 Å) and 4 Lu (3 at 3.09 and 1 at 3.34 Å). Co1 has 6 Co at 2.47 Å and 6 Lu at 2.89 Å [icosahedron]. Co2 has 9 Co (3 at 2.39, 3 at 2.44 and 3 at 2.82 Å) and 3 Lu at 2.81 Å. Co3 has 7 Co at 2.39 to 2.47 Å and 5 Lu (2 at 2.80, 1 at 3.00 and 2 at 3.13 Å) [icosahedron].", "Formation energy: −0.232 eV per atom, from hcp Lu (space group P6_3/mmc) and ferromagnetic hcp Co (space group P6_3/mmc).", "Magnetism: ferromagnetic, with a net moment of 3.57 μB per formula unit (μ₀M = 0.761 T). The moments within atomic spheres, whose radii are about 0.4 of each atom's shortest bond and so grow with it, are Lu1 −0.12, Lu2 −0.15, Co1 1.25, Co2 1.47, Co3 1.31 μB.", "This is the lowest state found from 15 collinear starts. On the structure relaxed from parallel spins, rougher runs with fewer k-points give the states these energies in meV per Co, by the share of pairs that are opposed: parallel, 0; none of Co2–Co3 at 2.39 Å, none of Co3–Co3 at 2.41 Å, all of Co2–Co3 at 2.44 Å and none of Co3–Co3 at 4.28 Å (0.9 to 1.2 μB on Co), +37; none of Co2–Co3 at 2.39 Å, 2/3 of Co3–Co3 at 2.41 Å, 2/3 of Co2–Co3 at 2.44 Å and none of Co3–Co3 at 4.28 Å (0.5 to 1.1 μB on Co), +48; all of Co2–Co3 at 2.39 Å, none of Co3–Co3 at 2.41 Å, all of Co2–Co3 at 2.44 Å and none of Co3–Co3 at 4.28 Å (0.5 to 1.0 μB on Co), +60. With each relaxed and with the full k-points, the best other state lies 33 meV per Co higher. The list leaves out further states, from +54 up.", "Band gap (vdW-DF3-opt2): none, so it is a metal. The density of states at the Fermi level, averaged over about 0.1 eV, is 1.24 per eV per atom. Its spin polarisation is 70%, in favour of the minority spin."]}, "run_times": {"this_calculation": ["VASP, vdW-DF3-opt2 single point, 13 runs (12 atoms): from 2.0 min (32 k-points, spin-polarised, light settings) to 2.1 h (196 k-points, spin-polarised, light settings) on 16 vCPUs, summing to 9.2 h.", "VASP, vdW-DF3-opt2 single point, 7 runs (24 atoms, spin-polarised): from 9.4 min (98 k-points, light settings) to 2.4 h (100 k-points, light settings) on 32 vCPUs, summing to 6.8 h.", "The learned potential PET-OMat, finite-difference Hessian to precondition DFT's relaxation, 4 runs: from 11 s to 16 s (both of those: 12 atoms) on 4 vCPUs (AMD EPYC), summing to 52 s.", "VASP, vdW-DF3-opt2 relaxation, 2 runs (12 atoms, spin-polarised): 17 min (108 k-points, 4 steps) and 17 min (256 k-points, 3 steps) on 16 vCPUs (AMD EPYC).", "VASP, vdW-DF3-opt2 relaxation, 2 runs (24 atoms, spin-polarised): 89 min (54 k-points, 6 steps) and 2.5 h (100 k-points, 11 steps) on 32 vCPUs.", "VASP, vdW-DF3-opt2 single point with band energies (12 atoms, 256 k-points, bands at 98 k-points, spin-polarised): 14 min on 16 vCPUs (AMD EPYC).", "Together these used 507 vCPU-hours."]}}